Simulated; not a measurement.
{"formula": "Cs2PbZrO4", "space_group": "Pmmn", "property": "Bader charges", "method": {"name": "r²SCAN, with Bader's analysis of the density", "program": "our DFT code", "known_error": "In our tests on over 100 crystals, our DFT code's and VASP's mean charges of an element differed by 0.01 e in the median, and by about 0.3 e at most, in perchlorates, where our DFT code's match a calculation with all the electrons."}, "notes": ["A Bader charge is not an oxidation state: in a salt it's usually smaller, and in an alloy it also counts how the atoms share the space.", "Our own script averages the atoms' charges, and gives any maximum of the density on a bond between two like atoms of a non-metal or metalloid to those atoms.", "The values leave out spin–orbit coupling.", "The remaining notes are on the crystal's structure and ground state.", "The gap in r²SCAN is typically 20 to 30% too narrow, by our tests.", "With spin–orbit coupling a gap in r²SCAN is usually too narrow, so it needn't be nearer the real one than the gap without."], "structure": {"origin_choice": 2, "cell": {"a": 6.432, "b": 8.386, "c": 6.954}, "sites": [["Cs", "4e", 0.25, 0.0093, 0.2224], ["Pb", "2a", 0.25, 0.25, 0.7348], ["Zr", "2b", 0.25, 0.75, 0.6466], ["O", "4e", 0.25, 0.555, 0.7979], ["O", "4f", 0.0035, 0.25, 0.5187]], "relaxed_in": "r²SCAN", "starting_structure": "a calculated one from the Alexandria database"}, "values": {"mean_charges_e": {"Cs": 0.82, "Pb": 1.27, "Zr": 2.44, "O": -1.34}, "mean_basin_volumes_Å3": {"Cs": 35.5, "Pb": 27.9, "Zr": 12.9, "O": 18.9}}, "ground_state": {"method": "r²SCAN", "program": "our DFT code", "energy_above_hull_meV_per_atom": 78, "magnetic_order": "none"}, "run_times": {"this_property": ["Our DFT code, r²SCAN single point with Bader charges (16 atoms, 120 k-points): 39 s on 4 vCPUs (Intel Xeon)."]}}